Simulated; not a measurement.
{"formula": "Ba3V2Se8", "space_group": "R-3m", "property": "Seebeck coefficient against doping and temperature", "of": {"carriers": "holes"}, "method": {"name": "Boltzmann equation at a constant relaxation time, on HSE06's bands with spin–orbit coupling, as our own script fitted them to its levels and r²SCAN's", "program": "The DFT code and BoltzTraP2 26.3.1", "known_error": "In our tests on 16 doped crystals with gaps under 1 eV in r²SCAN, it missed 66 measured coefficients by 20 μV/K in the median, and nine in ten by under 70. Our checks add no k-points between the lines that a note describes, so a value can occasionally be off by several times what they show, above all where many bands cross near an edge, as in a supercell."}, "notes": ["Each mass is that of one parabolic band with as many holes and the same conductivity or Seebeck coefficient.", "While one sign of carrier conducts, the coefficient depends on how the relaxation time changes with energy, and not on its length. The second set of values has scattering in proportion to the density of states, which in doped crystals missed measurements by more, nearly always falling short, and sometimes had the wrong sign.", "Doping only moves the Fermi level in the static crystal's bands, which is crude at 10²¹ per cm³. Phonon drag and polarons are left out, and whether the crystal can be so doped or so heated isn't calculated."], "caution": "Some of these results are doubtful; see the notes after them.", "values": {"net_doping_per_cm3": [1e+18, 1e+19, 1e+20, 1e+21], "seebeck_coefficient_microvolt_per_K": {"300 K": [483, 285, 94, 50], "600 K": [553, 356, 166, 86], "900 K": [619, 422, 234, 114]}, "seebeck_coefficient_with_scattering_by_density_of_states_microvolt_per_K": {"300 K": [473, 275, 80, -12], "600 K": [520, 322, 119, -16], "900 K": [556, 358, 159, 3]}, "seebeck_coefficient_by_axis_microvolt_per_K": {"a": {"300 K": [483, 285, 93, 41], "600 K": [549, 351, 159, 75], "900 K": [609, 412, 222, 103]}, "c": {"300 K": [null, null, null, 90], "600 K": [850, 650, 427, 141], "900 K": [820, 622, 410, 164]}}, "conductivity_over_relaxation_time_1e18_per_ohm_m_s": {"300 K": [0.056, 0.56, 5.3, 28], "600 K": [0.05, 0.5, 4.6, 27], "900 K": [0.041, 0.41, 3.8, 25]}, "conductivity_over_relaxation_time_by_axis_1e18_per_ohm_m_s": {"a": {"300 K": [0.084, 0.84, 8.0, 35], "600 K": [0.074, 0.73, 6.7, 34], "900 K": [0.059, 0.58, 5.3, 32]}, "c": {"300 K": [null, null, null, 15], "600 K": [0.0022, 0.023, 0.36, 14], "900 K": [0.0061, 0.062, 0.73, 13]}}, "undoped_seebeck_coefficient_microvolt_per_K": {"900 K": 674}, "undoped_seebeck_coefficient_with_scattering_by_density_of_states_microvolt_per_K": {"900 K": 830}, "undoped_seebeck_coefficient_by_axis_microvolt_per_K": {"a": {"900 K": 730}, "c": {"900 K": null}}, "undoped_conductivity_over_relaxation_time_1e18_per_ohm_m_s": {"900 K": 0.0015}, "undoped_conductivity_over_relaxation_time_by_axis_1e18_per_ohm_m_s": {"a": {"900 K": 0.0021}, "c": {"900 K": 0.00038}}, "undoped_carriers_of_each_sign_per_cm3": {"900 K": 3.2e+16}, "fermi_level_below_the_valence_band_top_eV": {"300 K": [-0.09, -0.03, 0.07, 0.31], "600 K": [-0.22, -0.1, 0.04, 0.28], "900 K": [-0.39, -0.21, -0.01, 0.25]}, "conductivity_mass_in_electron_masses": {"300 K": [0.5, 0.5, 0.53, 1.0], "600 K": [0.56, 0.57, 0.61, 1.0], "900 K": [0.69, 0.69, 0.74, 1.1]}, "seebeck_mass_in_electron_masses": {"300 K": [0.92, 0.9, 0.72, 1.7], "600 K": [0.8, 0.79, 0.77, 1.5], "900 K": [0.89, 0.89, 0.92, 1.4]}, "highest_power_factor_over_relaxation_time_1e10_W_per_m_K2_s": {"300 K": 7.0, "600 K": 20, "900 K": 33}, "doping_at_that_power_factor_per_cm3": {"300 K": 1e+21, "600 K": 1e+21, "900 K": 1e+21}, "seebeck_coefficient_at_that_power_factor_microvolt_per_K": {"300 K": 50, "600 K": 86, "900 K": 114}, "with_a_coefficient_of_at_least_100_microvolt_per_K": {"highest_power_factor_over_relaxation_time_1e10_W_per_m_K2_s": {"300 K": 6.2, "600 K": 13}, "doping_at_that_power_factor_per_cm3": {"300 K": 4e+19, "600 K": 4e+20}, "seebeck_coefficient_at_that_power_factor_microvolt_per_K": {"300 K": 171, "600 K": 101}}, "gap_of_these_bands_eV": 1.5}, "structure": {"cell": {"a": 6.942, "c": 27.347}, "sites": [["Ba", "3a", 0, 0, 0], ["Ba", "6c", 0, 0, 0.2099], ["V", "6c", 0, 0, 0.4075], ["Se", "6c", 0, 0, 0.3251], ["Se", "18h", 0.1595, 0.8405, 0.1052]], "relaxed_in": "r²SCAN+rVV10", "starting_structure": "a calculated one from the Open Quantum Materials Database"}, "ground_state": {"method": "r²SCAN+rVV10", "program": "dft", "energy_above_hull_meV_per_atom": 14, "magnetic_order": "none"}, "notes_on_the_results": {"notes": ["The bands are r²SCAN's, corrected by a fit to HSE06's own levels at 34 k-points. Near the edges the fit misses a point that is left out of it by about 7 meV, on average.", "The bands have a gap of 1.50 eV, against a gap of 0.97 eV in r²SCAN with spin–orbit coupling.", "Within 0.3 eV of their top, the valence bands have maxima at the zone-boundary point k = (0, 0, 1.5) (one valley) and at the zone-boundary point k = (0, 0, 1.5) (one valley, 0.18 eV lower). Here k is in the reciprocal axes of the conventional cell. Valleys with a barrier of under 15 meV between them count as one. Where two bands cross, the interpolation can make the crossing look like a valley.", "The sums count the calculated bands' states within 1.2 eV of the band edges, with BoltzTraP2's limit on the Fermi function's argument (fd._FD_XMAX) set to 60. For the second set, our script finds the mean squared velocity at each energy in bins of 0.005 meV, on up to eight randomly shifted k-meshes.", "BoltzTraP2 interpolated the bands from 232 k-points that symmetry leaves distinct, and misses further points near the edges by about 1 meV. The crystal's lattice planes lie up to 9.1 Å apart, so each k-point near a band edge was put on a line of 12 across the zone, at right angles to those planes. As a check, the sums were repeated with lines of half as many, and with a Fourier series that is smoother from one line to the next, each time with other random shifts. That changes the given tables of Seebeck coefficients and conductivities by 2% or less, with a coefficient's size taken as at least 86 μV/K and at most 500. Any that it changes by over 5%, or doesn't give, is null, as is an axis's coefficient wherever its conductivity is. So is any mass or power factor that rests on one, or itself changes by over 10%, or whose best doping isn't settled. The values along an axis are null wherever it conducts under 2% as well as the best, since the fit's errors of a few meV can exceed the bands' own dispersion along it.", "The undoped values hang on the gap, and the coefficient above all on the assumption that electrons and holes have the same relaxation time. At 900 K they hold only for a perfect crystal, since a real one's defects can outnumber so few carriers. At 300 and 600 K so few carriers cross the gap that they aren't given.", "The values without an axis are for grains of all orientations side by side. It can conduct under 5% as well along c as it does at best, so the coefficient there is of little use.", "The highest power factor is sought among the dopings of 10¹⁷ to 10²¹ per cm³ that give the coefficient the carriers' own sign, and leave the Fermi level within 0.5 eV of the gap. At 300, 600 and 900 K it is still rising at one of those limits. At 300 and 600 K its coefficient is under 100 μV/K in size, so the carriers' own conduction of heat would leave a poor thermoelectric.", "The remaining notes are on the crystal's structure and ground state.", "At its size, the gap in r²SCAN+rVV10 is typically 20 to 40% too narrow, by our tests, and can be under half the real one."]}, "run_times": {"this_property": ["r²SCAN single point, 2 runs (13 atoms): 9 s (25 k-points) and 16 s (108 k-points) on 4 vCPUs (AMD EPYC).", "r²SCAN single point with band energies, 3 runs (13 atoms, 25 k-points): from 11 s (bands at 7 k-points) to 22 s (bands at 40 k-points) on 4 vCPUs (AMD EPYC), summing to 54 s.", "r²SCAN+SOC single point with band energies, 7 runs (13 atoms, 25 k-points): from 8 s (bands at 4 k-points) to 41 s (bands at 51 k-points) on 16 vCPUs, summing to 3.1 min.", "Gaussian-process model of a hybrid's correction to the bands, 3 runs: 1 s each on 4 vCPUs (Intel Xeon), summing to 3 s.", "HSE06+SOC single point with band energies, 4 runs (13 atoms, 16 k-points, light settings): from 1.7 min (bands at 6 k-points) to 3.0 min (bands at 9 k-points) on 32 vCPUs (AMD EPYC), summing to 8.5 min.", "r²SCAN+SOC single point with band energies, 2 runs (13 atoms, 25 k-points): 94 s (bands at 59 k-points) and 1.9 min (bands at 60 k-points) on 16 vCPUs (Intel Xeon).", "BoltzTraP2, band interpolation and Boltzmann transport, 3 runs (13 atoms, 15 bands): from 15 s to 19 s (both of those: 232 irreducible k-points) on 4 vCPUs (AMD EPYC), summing to 49 s.", "BoltzTraP2, band interpolation and search for valleys (13 atoms, 15 bands, 119 irreducible k-points): 3 s on 4 vCPUs (AMD EPYC).", "Together these used 6.4 vCPU-hours."]}}